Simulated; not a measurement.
{"formula": "K3Tm(PO4)2", "space_group": "P2_1/m", "property": "large polarons", "method": {"name": "r²SCAN, by Fröhlich's model and Feynman's solution of it, from the band masses, the Born charges and the vibrations at Γ", "program": "our DFT code", "known_error": "In our tests on six simple semiconductors and halides, the electrons' coupling lay within 20% of the value that follows from measurements in five (listed by Devreese, arXiv:cond-mat/0004497) and was half of it in CuCl (whose measured phonon we took from memory), and holes, edges of d or f bands and compounds of Pb, Bi or Po weren't tested; none of those tests used our PAW files with 4f in the core."}, "notes": ["With 4f held in the core, the band edges are those of the other electrons, and the real crystal may have a 4f level between them.", "Masses are in electron masses, at the polar phonons' energy from each band edge, and α is the Fröhlich coupling. The model leaves out short-range forces, which can trap a carrier whatever its α.", "Here k is in the reciprocal vectors of the cell that is given.", "The remaining notes are on the crystal's structure and ground state.", "Tm is calculated as trivalent, with its 4f electrons held in the core, so their moment and levels are left out. Its PAW file is pslibrary's, regenerated with an added f projector that was set by agreement with VASP.", "Tm's empty 4f level may really lie below the conduction band, and narrow the gap.", "The gap in r²SCAN is usually too narrow, unless a real 4f level lies inside it."], "structure": {"cell": {"a": 7.355, "b": 5.594, "c": 9.275, "beta": 90.83}, "sites": [["K", "2e", 0.0033, 0.25, 0.1913], ["K", "2e", 0.2964, 0.25, 0.9199], ["K", "2e", 0.865, 0.25, 0.5869], ["Tm", "2e", 0.5073, 0.25, 0.2877], ["P", "2e", 0.3177, 0.25, 0.5725], ["P", "2e", 0.726, 0.25, 0.9083], ["O", "2e", 0.2152, 0.25, 0.4257], ["O", "2e", 0.52, 0.25, 0.535], ["O", "2e", 0.6674, 0.25, 0.0677], ["O", "2e", 0.9327, 0.25, 0.8964], ["O", "4f", 0.2685, 0.0252, 0.6613], ["O", "4f", 0.3522, 0.525, 0.168]], "relaxed_in": "r²SCAN", "starting_structure": "a calculated one from the Materials Project"}, "values": {"electron_frohlich_coupling": 3.25, "electron_polaron_binding_meV": 168, "electron_polaron_mass_m_e": 1.1, "hole_frohlich_coupling": null, "hole_polaron_binding_meV": null, "hole_polaron_mass_m_e": null, "mean_longitudinal_polar_phonon_meV": 49}, "ground_state": {"method": "r²SCAN", "program": "our DFT code", "energy_above_hull_meV_per_atom": 0, "magnetic_order_without_4f_moments": "none"}, "notes_on_the_results": {"notes": ["ε∞ is 2.69 and ε₀ is 8.67, and 1/ε∞ − 1/ε₀, as a mean over directions, is 0.255. The longitudinal polar modes that screen most lie between 26 and 138 meV. One mean stands for them only roughly.", "Electrons, at Γ: the conductivity mass is 0.53, and α uses ⟨√m⟩² = 0.53. Summed over the polar modes, α is 3.25, and with a mean phonon of 49 meV the length √(ħ/2mω) is 12.1 Å. The polaron is bound by 168 meV, and its mass is 1.1.", "Holes, at the zone-boundary point k = (0.5, 0, 0): the conductivity mass is 5.9, and α uses ⟨√m⟩² = 13. Summed over the polar modes, α is 15.98, and with a mean phonon of 50 meV the length √(ħ/2mω) is 2.4 Å. The polaron is bound by 1490 meV, and its mass is 11000. With the band's anisotropy, the coupling is taken to add to the polaron's mass as α = 18.06 would in a round band. By direction and band, the masses run from about 4.6 to 52 or more, so one mass stands for them only roughly. The polaron's binding and mass are unsure, since so strongly coupled a carrier may well trap itself and hop, which a large polaron's model doesn't describe. None of these numbers for the holes counts as a value, since their band is so far from a parabola that the fitted conductivity mass may be far too light."]}, "run_times": {"this_property": ["Our DFT code, r²SCAN DFPT Γ-point phonons, permittivity and Born charges with their ground state (28 atoms, 24 k-points): 16 min on 16 vCPUs (Intel Xeon).", "Our DFT code, r²SCAN single point with band energies, 2 runs (28 atoms, 24 k-points, bands at 105 k-points): 13 to 55 s each on 16 vCPUs.", "Our DFT code, r²SCAN single point with band energies, 2 runs (28 atoms, 24 k-points): 27 s (bands at 5 k-points) and 38 s (bands at 10 k-points) on 4 vCPUs (Intel Xeon).", "Together these used 4.6 vCPU-hours."]}}